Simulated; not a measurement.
{"formula": "BaV(BO3)2", "space_group": "R-3", "property": "electronic permittivity and Born charges", "method": {"name": "HSE06 perturbation theory, with the ions held, on the structure from r²SCAN+U (U = 1 eV on V), in its magnetic order", "program": "dft", "known_error": "In our tests of HSE06 on 15 magnetic insulators, beside four in which it gave no value or didn't finish, the electronic permittivity was typically 6% from the measured one, and no crystal's mean error was much over 10%, except in two compounds of Eu, whose values were 20 and 51% too high."}, "notes": ["The indices and the reflectance, at normal incidence, hold well below the gap and above the vibrations, and the polarisability is by Clausius and Mossotti's relation. A single permittivity is a mean over directions, and the single index and the reflectance follow from the mean electronic permittivity. The principal indices are listed lowest first, and the birefringence is their spread.", "Tensors have x along a and y in the plane of a and b, and a Born tensor is that of the atom at its site's listed position, with a row for each direction of the field.", "The structure's stability wasn't tested in HSE06.", "The remaining notes are on the crystal's structure and ground state.", "r²SCAN+U can choose the wrong magnetic order, or give one to a crystal that really has none.", "A U can give moments to a compound with one d electron that really has none, as it does the metal SrVO₃, and VO₂, whose ions really pair."], "caution": "Some of these results are doubtful; see the notes after them.", "values": {"electronic_permittivity": 3.81, "refractive_index": 1.95, "principal_refractive_indices": [1.786, 2.029, 2.029], "birefringence": 0.243, "reflectance_below_the_gap": 0.104, "electronic_polarisability_Å3_per_formula_unit": 13.6, "electronic_permittivity_tensor": [[4.12, 0, 0], [0, 4.12, 0], [0, 0, 3.19]], "born_charges_e": [{"site": "Ba", "mean": 2.83, "tensor": [[2.69, -0.04, 0], [0.04, 2.69, 0], [0, 0, 3.12]]}, {"site": "V", "mean": 5.49, "tensor": [[6.09, -0.35, 0], [0.35, 6.09, 0], [0, 0, 4.29]]}, {"site": "B", "mean": 2.71, "tensor": [[3.78, 0.2, 0], [-0.2, 3.78, 0], [0, 0, 0.57]]}, {"site": "O", "mean": -2.29, "tensor": [[-3.27, -0.91, -0.83], [-0.91, -2.18, -0.25], [-0.56, -0.07, -1.43]]}]}, "structure": {"cell": {"a": 5.019, "c": 16.246}, "sites": [["Ba", "3a", 0, 0, 0], ["V", "3b", 0, 0, 0.5], ["B", "6c", 0, 0, 0.2321], ["O", "18f", 0.0218, 0.4733, 0.9029]], "relaxed_in": "r²SCAN+U (U = 1 eV on V)", "starting_structure": "a calculated one from the Alexandria database"}, "ground_state": {"method": "r²SCAN+U", "program": "dft", "energy_above_hull_meV_per_atom": 41, "magnetic_order": "ferromagnetic", "kind_of_order_is_decided_in_this_method": false}, "notes_on_the_results": {"notes": ["Where the gap without exact exchange is narrow or closed, as it is here, HSE06's electronic permittivity can be far off.", "The remaining notes are on the crystal's structure and ground state.", "The magnetic order is undecided, since the lowest states are too close to rank with confidence.", "The gap depends on the order: in r²SCAN+U and on the same k-points, another state, with opposed spins and no net moment, has a gap that is 0.09 eV wider."]}, "run_times": {"this_property": ["HSE06 single point (10 atoms, 81 k-points, spin-polarised): 15 min on 16 vCPUs (Intel Xeon).", "HSE06 DFPT permittivity and Born charges with their ground state (10 atoms, 81 k-points, further k-points of its own for the field's response, spin-polarised): 87 s on 32 vCPUs (Intel Xeon).", "Together these used 4.7 vCPU-hours."]}}